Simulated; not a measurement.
{"formula": "Y2Ru", "space_group": "I4/mcm", "property": "optical response and colour of a metal", "method": {"name": "r²SCAN", "program": "dft", "known_error": "In our tests on 21 metals, its reflectance near 633 nm missed the measured one by 4 percentage points in the median, but by 19 to 28 in copper, TiN and AuAl₂, and in an earlier test by 38 in VN."}, "notes": ["The spectrum is that of independent particles, without local fields or spin–orbit coupling. The free electrons' damping isn't calculated, but taken as 0.1 eV. The transitions between bands are smeared by 0.1 eV, and their lifetimes, which would smooth peaks and dips, are left out.", "A reflectance is a flat surface's at normal incidence, and the colour is that of its mirror reflection in daylight. They and ε are means over polarisations. The film is free-standing and has that mean ε, and the sunlight is AM1.5G. The sphere is far smaller than the wavelength, and a value for a range is a mean over photon energy. The dip is the lowest clear local minimum from 390 to 750 nm, and its place is only rough.", "The lowest plasmon is taken as the first energy at which ε₁ rises through zero with an ε₂ under 2, or under 5 if that zero is sharp. The strongest peak of energy loss can lie far higher. Over 8 eV ε₁ often grazes zero, so the plasmon can be many eV wide, and another zero could have counted. Its energy hasn't been tested against measurement."], "structure": {"cell": {"a": 6.782, "c": 6.372}, "sites": [["Y", "8h", 0.1837, 0.6837, 0], ["Ru", "4a", 0, 0, 0.25]], "relaxed_in": "r²SCAN", "starting_structure": "a calculated one from the Alexandria database"}, "values": {"unscreened_plasma_energy_of_free_electrons_eV": 3.36, "least_unscreened_plasma_energy_over_polarisations_eV": 3.17, "polarisation_of_plasmon_and_onset": "along c", "lowest_plasmon_eV": 11.59, "interband_onset_eV": null, "reflectance_percent": {"450 nm": 54, "550 nm": 54, "633 nm": 48, "650 nm": 48}, "permittivity_at_633_nm": {"ε1": 3.6, "ε2": 17}, "dip_in_reflectance": {"wavelength_nm": 650, "reflectance_percent": 48}, "interband_ε2": {"0.5 eV": 46, "0.75 eV": 32, "1 eV": 38, "1.25 eV": 33, "1.5 eV": 23, "2 eV": 17, "3 eV": 15, "5 eV": 4.8}, "colour_CIELAB": {"L*": 78, "a*": -5, "b*": -1, "C*": 5}, "sunlight_absorbed_by_an_opaque_piece_percent": 43, "daylight_through_a_10_nm_film_percent": 22, "width_of_hyperbolic_range_eV": 0.0, "absorption_of_a_small_sphere_in_water_um2_per_um3": {"400 to 700 nm": 14, "700 to 1350 nm": 5.8}, "mean_interband_ε2_from_800_to_2500_nm": 33}, "ground_state": {"method": "r²SCAN", "program": "dft", "energy_above_hull_meV_per_atom": 30, "magnetic_order": "none"}, "notes_on_the_results": {"notes": ["The free electrons' plasma energy is 3.36 eV (3.2 across c and 3.7 along c). The plasmon is given for light polarised along c, where the crystal conducts best. That polarisation's ε₁ first rises through zero at 1.00 eV, but with an ε₂ of 18 that is too damped to count as a plasmon. The lowest zero that is sharp, or has little loss, is the plasmon at 11.59 eV.", "Up to 8 eV, the mean ε₂ of the transitions between bands has local peaks of 22 at 2.3 eV and 6.1 at 6.1 eV. For light polarised along c, the ε₂ of the transitions between bands is already over 1 at 0.3 eV, the lowest energy that is looked at, so no onset is given. A clear window, in which it stays under 1 just above the plasmon, is looked for only where the plasmon lies under 5 eV.", "At 633 nm, by axis, ε is 0.81 + 18i across c and 9.3 + 13i along c. Depending on the polarisation, it reflects 52% across c and 40% along c, a contrast of 11 points by the unrounded values.", "The absorption of a small sphere of it in water has no strong, clear peak between 0.5 and 5 eV, but rises to 107 μm² per μm³ by 5 eV. The sphere's plasmon needs ε₁ near −3.5 and a small ε₂.", "From 1.50 eV to 1.92 eV, ε₁ is negative for one polarisation and positive for another, and that is the widest of several such stretches. But to count as hyperbolic it has to be larger in size than ε₂ in both, and no such range is 0.05 eV wide. Within that stretch it comes nearest at 1.65 eV, where ε is −4.4 + 23i across c and 2.6 + 13i along c."]}, "run_times": {"this_property": ["r²SCAN single point with independent-particle optics (6 atoms, 8×8×8 k-mesh, 72 empty bands): 8.2 min on 4 vCPUs (AMD EPYC)."]}}